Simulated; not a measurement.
{"formula": "TaAu", "space_group": "P4/nmm", "property": "Mössbauer parameters", "of": {"nucleus": "197Au"}, "method": {"name": "r²SCAN", "program": "dft", "known_error": "Those of linear gold(I) were 11 to 38% too small, and those of square-planar gold(III) up to 1.9 mm/s off, most of all where the measured one is near zero."}, "notes": ["Spin–orbit coupling is left out, which can move the gradients at and beside Ta and Au. In our tests it moved some heavy elements' by next to nothing, and Bi's in Bi₂Se₃ by over half.", "The line was fitted to shifts from −1.47 to +2.45 mm/s, so one outside that range may be further off."], "values": {"sites": {"Au": {"isomer_shift_mm_per_s": null, "quadrupole_splitting_mm_per_s": -0.5, "Vzz_1e21_V_per_m2": -4.71, "asymmetry": 0, "Vzz_axis": "along c"}}}, "structure": {"origin_choice": 2, "cell": {"a": 2.871, "c": 8.545}, "sites": [["Ta", "2c", 0.25, 0.25, 0.1299], ["Au", "2c", 0.25, 0.25, 0.63]], "relaxed_in": "r²SCAN", "starting_structure": "a calculated one from the Alexandria database"}, "ground_state": {"method": "r²SCAN", "program": "dft", "energy_above_hull_meV_per_atom": 36, "magnetic_order": "none"}, "notes_on_the_results": {"notes": ["The parameters are for atoms at rest. Velocities are for the γ ray of 77.3 keV. The splitting has the sign of eQVzz, for the ground level's tabulated quadrupole moment Q of +547 mb (Stone, IAEA, INDC(NDS)-0833, 2021).", "At Au the isomer shift comes out as +2.55 mm/s.", "At Au, a coarser mesh of k-points changes the quadrupole splitting by 0.08 mm/s.", "By Löwdin's projections in the DFT code, Au's d orbitals hold 9.63 electrons, and dxy + dx²−y² − (dxz + dyz)/2 − dz² is +0.03, with z along the axis of Vzz. These counts move charge from anions to cations, so they compare only between sites with like neighbours, and to about 0.03 electron. A positive imbalance makes Vzz more positive, but uneven p orbitals, which aren't counted, often outweigh it.", "The isomer shift is against a source in Pt, from the density at the nucleus by a straight line that is fitted to the measured shifts of 12 sites. It misses those by nearly a fifth of their range, so the shift isn't given as a value."]}, "run_times": {"this_property": ["r²SCAN single point with electric field gradients (4 atoms, 14,112 k-points): 2.9 min on 4 vCPUs (Intel Xeon).", "r²SCAN single point with electric field gradients on a coarser k-mesh as a check (4 atoms, 5,488 k-points): 1.7 min on 4 vCPUs (Intel Xeon).", "r²SCAN single point (4 atoms, 2,890 k-points): 17 s on 4 vCPUs (Intel Xeon).", "Together these used 20 vCPU-minutes."]}}